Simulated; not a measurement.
{"series": "the step H in the O vacancy → the vacancy + H on a nearby anion, in a cell of charge +1, at the O vacancy of amorphous HfO₂ in a stack of amorphous HfO₂ on amorphous InGaZnO₄, by its depth at interface 1, amorphous InGaZnO₄ under amorphous HfO₂", "what_changes": "its depth, and with it the local bonds and strain, which differ from site to site", "about": "These values are gathered from the members' own records, and the series may have further members that aren't given here. A pair of members is compared in the methods that have both. The methods disagree on it if two put it in opposite orders, each by more than any stated margin, and it's otherwise too close to tell if one is within that margin. Signs are counted likewise. A percentage is null where the mean size is within the margin. Agreement between methods doesn't show that they're right.", "quantities": [{"quantity": "the barrier from the start, in eV", "methods_and_checks": ["Plane-wave PAW DFT, with waves that fade out about a cutoff of 510 eV and end at 561, the one k-point (¼, ¼, ¼) and 0.01 eV of Gaussian smearing. A learned potential proposed each route, and r²SCAN and HSE06 each relaxed its ends and its elastic band, unless a member's note says otherwise. The other hybrids are single points on HSE06's path, and the other functionals on r²SCAN's. Each member has its own lowest route, so the partner atoms can differ, as well as what the series changes. A route has a start and an end. Each is this route's own local minimum, with the reactants or the products side by side, and their lowest form can lie well under it. Against 10 measured activation energies of H₂'s reaction with dangling bonds and of the H's loss, with zero-point terms, HSE06 was 0.35 eV off on average (16% of their size). That missed our marks, but beat predicting no change between like cases. The others' mean misses were: HISS 0.36 eV (17%), r²SCAN 0.39 eV (18%). At the Si and Ge of a channel, its barriers counted from H₂ in the gas were on average 0.33 eV too low (21%), and its energies to free an H atom 0.48 eV too high (18%). Some of the measured barriers count from H₂ dissolved in the oxide, which could move that first error by 0.1 eV (6%) either way. Those are all in Si, SiGe, SiC or SiO₂, and no other material's, passivant's or step's energy was checked."], "members": [{"member": "at a depth of 0.0 Å (O113, which was bonded to two Hf, one In and one Zn)", "note": "In HSE06 and r²SCAN the program warned that an end may lie above its minimum, which would make the barrier from it too low. In HSE06 and r²SCAN an atom over 5 Å away moves by over 0.4 Å between the ends, so the energies may include a change in the stack itself. In HSE06 the path passes a well of at least 0.43 eV, so it is more than one step, and only one of its tops was climbed. In HSE06 the path dips at least 0.24 eV under its start on that side of the top, so the barrier from that dip is higher. In r²SCAN the path passes a well of at least 0.76 eV, so it is more than one step, and only one of its tops was climbed. In r²SCAN the path dips at least 0.61 eV under its start on that side of the top, so the barrier from that dip is higher.", "HSE06": 1.26, "HISS": 1.45, "r²SCAN": 1.27}, {"member": "at a depth of 1.1 Å (O210, which was bonded to three Hf)", "note": "In HSE06 O201 has left its own site at the end, and lies 0.6 Å from the vacancy's. So the vacancy has moved, and the energies that use the end include that move. In HSE06 the program warned that an end may lie above its minimum, which would make the barrier from it too low. In HSE06 and r²SCAN an atom over 5 Å away moves by over 0.4 Å between the ends, so the energies may include a change in the stack itself. The two paths differ in whether Zn41–O191 and Zn57–O117 change, so some of the functionals' spread may come from that.", "HSE06": 2.67, "HISS": 2.87, "r²SCAN": 2.65}], "agreement": {"margin": 0.05, "all methods": {"on_each_member's_sign": {"agree": 2, "disagree": 0}, "on_each_pair's_order": {"agree": 1, "disagree": 0}}, "HISS against HSE06": {"on_each_member's_sign": {"agree": 2, "disagree": 0}, "on_each_pair's_order": {"agree": 1, "disagree": 0}, "mean_difference": 0.195, "mean_absolute_difference_as_percent_of_the_mean_size": 9.9, "mean_absolute_difference_in_changes_between_members_as_percent_of_their_mean_size": 0.7}, "r²SCAN against HSE06": {"on_each_member's_sign": {"agree": 2, "disagree": 0}, "on_each_pair's_order": {"agree": 1, "disagree": 0}, "mean_difference": -0.005, "mean_absolute_difference_as_percent_of_the_mean_size": 0.8, "mean_absolute_difference_in_changes_between_members_as_percent_of_their_mean_size": 2.1}}}]}